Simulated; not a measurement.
{"step": "cyclo[C(CHCH2)CHCHCHCH]* → cyclo[C(CHCH)CHCHCHCH]* + H*", "face": "Co(0001)", "about": "Part of a network of reactions for the thermal atomic layer deposition of Co on itself. The slab was cut from the crystal at rev-vdW-DF2's lattice (a = 2.478, c = 4.003 Å), and is 6.0 Å thick, with its lowest 50% of atoms held. It's a magnet in rev-vdW-DF2, with up to 1.7 μB on an atom, and the learned potentials that proposed its structures take no spin. In rev-vdW-DF2's tests of this slab with Cl, CO and an adatom, a finer k-mesh than the energies' moved an energy of adsorption by up to 0.02 eV (1.2%), a wider cell (where the site was the same) by 0.01 eV (0.7%), and more held layers by 0.02 eV (0.9%), where the percentages are of those energies' mean size. r²SCAN+rVV10 makes the clean slab a stronger magnet than rev-vdW-DF2 does (1.80 μB an atom against 1.67), and can stand apart on it: counted from CH₄ and H₂, it puts a C atom 0.67 eV higher, against at most 0.13 on the pure metals without spin.", "method": "Plane-wave PAW DFT in our DFT code. rev-vdW-DF2 made the structures and vibrations, from starts that learned potentials proposed, and r²SCAN+rVV10, optB88-vdW and RPBE are single points on those structures. optB88-vdW is close kin to rev-vdW-DF2, so their agreement shows little, and RPBE has no dispersion, so it binds large fragments too weakly. A star marks what is adsorbed. Each fragment is alone in its cell on a clean face, where a film that grows is crowded and rough. Energies are electronic, with no zero-point energy unless they say so. The slab is Co64, with its lowest 32 atoms held, in a cell of 0.85 nm² by 22.5 Å, with a dipole correction. Its k-mesh is 2×2 shifted for structures and 3×3 shifted for energies, which are extrapolated from a Gaussian smearing of 0.2 eV. Each energy had a search for lower electronic states. rev-vdW-DF2's also tested for a magnet, and the other methods have spin only where it found one. Wavenumbers are with the slab held still, so by the reduced mass the stretch of a bond to one of its atoms is too low, by up to about half where that atom is much the lighter. Reactants and products are each at their lowest found, and apart, from runs that aren't among those timed here. Atoms count as bonded within 1.22 times the sum of their covalent radii plus 0.1 Å, and hollows of different stacking aren't told apart.", "search": "The learned potential PET-MAD began 18 scans and 40 guesses with the bonds half made, and refined the lowest, which it also tried at 24 other places. Another learned potential climbed from 32 copies of the lowest tops. DFT tried 2 of the lowest paths, and a lower one may exist. Moves between sites and conformers are taken to be faster than the step. One calculator jumped between all these structures, which is the likely cause of any warning on its trajectory's energy.", "known_errors": ["Against 15 barriers of small molecules on Ru, Rh, Ir and NiAl, derived from measurements (three are those of functionals that match molecular beams, one of them RPBE), the mean absolute error was 0.41 eV (46% of the mean size) in rev-vdW-DF2, 0.50 (55%) in r²SCAN+rVV10, 0.35 (39%) in optB88-vdW and 0.16 (18%) in RPBE. On average rev-vdW-DF2 put the 7 from the gas 0.56 eV (77%) too low, the 5 splittings on the surface 0.29 eV (31%) too low and the 3 recombinations 0.28 eV (22%) too high. In rev-vdW-DF2, 29 differences between them of over 0.2 eV (0.87 on average) were 58% off, and 86% had the right sign. So rev-vdW-DF2 missed our pass mark (0.2 eV and 25%, with differences under 50% off and 85% right in sign). RPBE met it. Trends between faces are barely tested. No measured case had a halogen, a precursor or a large ligand, or was on Mo or a silicide.", "A random 162 steps were searched again on PET-MAD alone, about three times as hard and from another seed. In rev-vdW-DF2 its top was over 0.1 eV lower (about 14% of a typical barrier) in 24, and that much higher in 11. Only 10 of the lower ones were converged saddles that lead to the products, and those were at most 0.5 eV lower.", "As a test of the program alone, VASP made r²SCAN+rVV10 single points on the same structures for 1099 steps of smaller fragments without spin. Its barriers differed from our DFT code's by a mean 0.004 eV (0.6% of their mean size), and by at most 0.03."], "outcome": "The top is a saddle that was converged on DFT's forces, with a negative curvature along its mode. DFT relaxations from its two sides gave the structures before and after it. Those could stop at 0.05 eV/Å, so either may be a shelf and no true minimum.", "top_above_the_reactants_eV": {"rev-vdW-DF2": 0.53, "r²SCAN+rVV10": 0.58, "optB88-vdW": 0.6, "RPBE": 0.65, "range": "0.12 eV, 20% of their mean size (0.07 eV without RPBE)"}, "reaction_energy_eV": {"rev-vdW-DF2": -0.02, "r²SCAN+rVV10": -0.1, "optB88-vdW": 0.04, "RPBE": 0.06, "range": "0.16 eV, of values near zero (0.14 eV without RPBE)", "signs": "differ"}, "rates": {"about": "By transition-state theory, at kT/h over the highest in free energy of the top and the two sides, with no tunnelling, diffusion or count of equivalent paths. Where two fragments meet, a constant is per site, and is to be multiplied by both coverages. The adsorbate's atoms vibrate harmonically on a rigid slab, with imaginary modes and those under 50 cm⁻¹ raised to that, which understates the entropy of what is loosely bound.", "°C": [200, 300, 400], "forward": {"rev-vdW-DF2_zero_point_change_to_the_top_eV": -0.15, "rev-vdW-DF2_prefactor_over_the_top_at_300_°C_per_s": "7.0e+12", "log10_rate_constant_per_s": {"rev-vdW-DF2": [8.8, 9.5, 10.1], "r²SCAN+rVV10": [8.2, 9.0, 9.7], "optB88-vdW": [8.0, 8.9, 9.6], "RPBE": [7.4, 8.4, 9.2], "range": [1.4, 1.1, 0.9], "range_without_RPBE": [0.8, 0.6, 0.5]}}, "backward": {"rev-vdW-DF2_zero_point_change_to_the_top_eV": -0.02, "rev-vdW-DF2_prefactor_over_the_top_at_300_°C_per_s": "1.1e+13", "log10_rate_constant_per_s": {"rev-vdW-DF2": [7.3, 8.4, 9.1], "r²SCAN+rVV10": [5.9, 7.2, 8.1], "optB88-vdW": [7.2, 8.3, 9.0], "RPBE": [6.9, 8.0, 8.8], "range": [1.4, 1.2, 1.0], "range_without_RPBE": [1.4, 1.2, 1.0]}}}, "in_rev-vdW-DF2": {"apart": {"cyclo[C(CHCH2)CHCHCHCH]*": "C to 3 Co; C to 1 Co (×5)", "cyclo[C(CHCH)CHCHCHCH]*": "C to 3 Co; C to 1 Co (×6)", "H*": "H to 3 Co"}, "along_the_path": {"before": {"eV_against_the_top_on_the_structures_mesh": -0.53, "parting_C1–H3_Å": 1.12, "bonded": "C to 3 Co; C to 1 Co (×5)"}, "top": {"eV_against_the_top_on_the_structures_mesh": 0.0, "parting_C1–H3_Å": 1.67, "bonded": "C to 3 Co; H to 1 Co; C to 1 Co (×6)"}, "after": {"eV_against_the_top_on_the_structures_mesh": -0.5, "parting_C1–H3_Å": 2.83, "bonded": "C to 3 Co; H to 3 Co; C to 1 Co (×6)"}}, "at_the_top": {"bonds_to_the_slab_Å": {"C1–Co(s)": [1.92, 2.06, 2.15], "H3–Co(s)": [1.52], "C4–Co(s)": [2.04], "C6–Co(s)": [2.32], "C7–Co(s)": [2.03], "C9–Co(s)": [2.17], "C11–Co(s)": [2.1], "C13–Co(s)": [2.02]}, "own_bonds_Å": {"C1–C4": 1.43, "C4–C6": 1.45, "C6–C7": 1.46, "C7–C9": 1.46, "C9–C11": 1.44, "C6–C13": 1.46, "C11–C13": 1.47}, "bader_charge_e": -0.92, "bader_charges_e": {"C1": -0.36, "C4": -0.1, "C6": -0.09, "C7": -0.14, "C9": -0.14, "C11": -0.14, "C13": -0.14}, "work_function_eV": {"clean": 5.21, "with_it": 4.05}, "d_band_centre_of_the_bonded_atoms_when_clean_eV": -1.39, "moment_of_the_cell_μB": {"clean": 106.89, "with_it": 103.75}, "largest_move_of_a_slab_atom_Å": 0.11, "wavenumbers_cm-1": "798i 73 114 171 247 298 305 350 385 441 487 517 564 579 670 712 741 745 757 779 852 859 872 954 963 1018 1049 1120 1177 1184 1251 1275 1305 1333 1400 1808 2720 3013 3061 3065 3074 3085", "structure_Å": "C1 0.00 0.00 1.48; H2 -0.13 1.00 1.97; H3 -1.55 -0.62 1.56; C4 1.06 -0.77 2.06; H5 1.77 -0.27 2.73; C6 1.16 -2.21 1.95; C7 2.42 -2.96 2.05; H8 3.30 -2.54 2.54; C9 2.09 -4.38 2.07; H10 2.76 -5.13 2.47; C11 0.65 -4.52 2.04; H12 0.12 -5.37 2.48; C13 0.06 -3.17 1.96; H14 -0.90 -2.94 2.42; Co(s) -1.17 -0.59 0.09; Co(s) 1.38 -0.55 0.06; Co(s) 0.12 1.57 0.02; Co(s) 0.08 -2.77 -0.02; Co(s) 2.62 -2.74 0.04; Co(s) 1.36 -4.93 0.10"}}, "run_times": ["a search for a fragment's poses with the learned potential PET-MAD (78 atoms): 606 s on 16 vCPUs (AMD EPYC).", "a search for a step's saddles with the learned potential PET-MAD (78 atoms): 1,120 s on 16 vCPUs (Intel Xeon).", "rev-vdW-DF2 search for a saddle and its ends in our DFT code, with the learned potential PET-MAD choosing the steps (78 atoms): 862 s on 16 vCPUs (AMD EPYC).", "rev-vdW-DF2 relaxation of a slab in our DFT code (64 atoms): 82 s on 16 vCPUs (Intel Xeon).", "rev-vdW-DF2 single point on a slab in our DFT code, with a search for lower electronic states, 3 runs (64 to 78 atoms): 138 to 491 s each on 16 vCPUs (Intel Xeon).", "r²SCAN+rVV10 single point on a slab in our DFT code, with a search for lower electronic states, 2 runs (64 to 78 atoms): 241 to 311 s each on 16 vCPUs (AMD EPYC).", "optB88-vdW single point on a slab in our DFT code, with a search for lower electronic states, 2 runs (64 to 78 atoms): 218 to 277 s each on 16 vCPUs (Intel Xeon).", "RPBE single point on a slab in our DFT code, with a search for lower electronic states, 2 runs (64 to 78 atoms): 124 to 174 s each on 16 vCPUs (AMD EPYC).", "searches for saddles and their ends with a learned potential, and not DFT (78 atoms): 12 s on one shared H100.", "rev-vdW-DF2 force constants of an adsorbate by finite differences in our DFT code, 3 runs (78 atoms): 510 to 1,055 s each on 16 vCPUs (AMD EPYC)."]}